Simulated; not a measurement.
{"formula": "Na2TlCeSe4", "space_group": "P2/m", "property": "a calculation that gave no result", "of": {"calculation": "magnetocrystalline anisotropy", "settings": {"functional": "r2SCAN", "self-consistent": false}}, "method": {"name": "magnetocrystalline anisotropy, for the crystal as relaxed in r²SCAN+rVV10", "program": "dft"}, "notes": ["The remaining notes are on the crystal's structure and ground state.", "r²SCAN leaves the 4f electron of trivalent Ce at the Fermi level, which can make an insulator a metal. A partly filled 4f shell has several states in r²SCAN, and a calculation can end in one that is up to 0.1 eV per atom above the lowest.", "r²SCAN+rVV10 can give a metal moments that are too large, or that the real one lacks, and can choose the wrong order."], "caution": "The crystal's structure or ground state is in some doubt; see the notes after the results.", "structure": {"cell": {"a": 7.374, "b": 4.165, "c": 7.229, "beta": 109.72}, "sites": [["Na", "1a", 0, 0, 0], ["Na", "1f", 0, 0.5, 0.5], ["Tl", "1e", 0.5, 0.5, 0], ["Ce", "1g", 0.5, 0, 0.5], ["Se", "2m", 0.2642, 0, 0.7586], ["Se", "2n", 0.2568, 0.5, 0.258]], "relaxed_in": "r²SCAN+rVV10", "starting_structure": "a calculated one from the Alexandria database"}, "ground_state": {"method": "r²SCAN+rVV10", "program": "dft", "energy_above_hull_meV_per_atom": 46, "magnetic_order": "ferromagnetic", "kind_of_order_is_decided_in_this_method": false}, "notes_on_the_results": {"notes": ["The anisotropy is not settled, since the spins' response to spin–orbit coupling could not be solved.", "The remaining notes are on the crystal's structure and ground state.", "The magnetic order is undecided, since the lowest states are too close to rank with confidence."]}, "run_times": {"this_calculation": ["r²SCAN single point with force-theorem magnetic anisotropy, stopped by an error (8 atoms, 225 k-points, spin-polarised): 65 s on 16 vCPUs (Intel Xeon)."]}}